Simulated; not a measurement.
{"formula": "Ti7WN8", "space_group": "Fm-3m", "property": "surface energy and work function", "of": {"face": "(1 0 0)", "terminations": ["Ti4N4, with Ti3WN4 at 2.12 Å beneath it as cut", "Ti3WN4, with Ti4N4 at 2.12 Å beneath it as cut"]}, "method": {"name": "r²SCAN on a slab", "program": "dft", "known_error": "In our r²SCAN tests, work functions were 0.2 eV too low on average and up to 0.7 (37 faces of 16 crystals), and five elements' mean surface energies within 21% of measurement; compounds' are untested."}, "notes": ["The surface stress is rough: in our test on one face of a metal, it went from 0.8 to 1.9 N/m with the mesh and the thickness.", "The slab's two sides differ, so its energy and stress are their means, and any pair of numbers is in the order of the terminations.", "The slab is bare and stoichiometric. A learned potential (PET-OMat) chose its cut and starting positions, from which r²SCAN relaxed it, with its middle held. A reconstruction may have been missed, and no other thickness was tried.", "The values leave out spin–orbit coupling."], "structure": {"cell": {"a": 8.484}, "sites": [["Ti", "4a", 0, 0, 0], ["Ti", "24d", 0, 0.25, 0.25], ["W", "4b", 0.5, 0.5, 0.5], ["N", "8c", 0.25, 0.25, 0.25], ["N", "24e", 0.247, 0, 0]], "relaxed_in": "r²SCAN", "starting_structure": "an ordered model of a disordered alloy, made by putting other elements into a structure from the Materials Project or the Crystallography Open Database and relaxing it with the learned potential PET-OMat", "slab": {"atoms": 48, "thickness_A": 12.7, "surface_cell": {"a": 6.0, "b": 6.0, "gamma": 90.0}}}, "values": {"mean_surface_energy_J_per_m2": 1.44, "work_function_eV": [2.86, 2.91], "mean_tensile_surface_stress_averaged_over_directions_N_per_m": 5.0, "outer_atoms_move_out_from_slab_middle_A": [{"N": {"least": 0.01, "greatest": 0.22}, "Ti": -0.11}, {"Ti": -0.1, "W": -0.18, "N": 0.09}]}, "ground_state": {"method": "r²SCAN", "program": "dft", "energy_above_hull_meV_per_atom": 53, "magnetic_order": "none"}, "notes_on_the_results": {"notes": ["The cut breaks 33.3 Ti–Ti (3.00 Å), 19.5 Ti–N (2.10 to 2.12 Å), 11.1 Ti–W (3.00 Å) and 2.8 W–N (2.15 Å) bonds per nm², for the two new faces together."]}, "run_times": {"this_property": ["The learned potential PET-OMat, first guess at the structure, which DFT may not use (16 atoms): 10 s on 4 vCPUs (AMD EPYC).", "The learned potential PET-OMat, screening and relaxations of candidate slabs, 4 runs: from 40 s (at most 112 atoms, 1 face) to 92 s (at most 112 atoms, 7 faces) on 16 vCPUs, summing to 4.0 min.", "r²SCAN relaxation in a fixed cell, 3 runs (cell with vacuum): from 28 s to 89 s (both of those: 48 atoms, 49 k-points, 6 steps) on 16 vCPUs (AMD EPYC), summing to 3.2 min.", "r²SCAN single point, 4 runs: from 29 s to 2.0 min (both of those: 48 atoms, 100 k-points, cell with vacuum) on 16 vCPUs (AMD EPYC), summing to 4.1 min.", "r²SCAN single point, 2 runs (16 atoms): 82 s (1,400 k-points) and 2.6 min (1,540 k-points) on 4 vCPUs (AMD EPYC).", "Together these used 3.3 vCPU-hours.", "These runs were for 3 cuts of its faces together."]}}